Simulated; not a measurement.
{"formula": "TaMnFe2C", "space_group": "P4/mmm", "property": "altermagnetism and spin splitting", "method": {"name": "r²SCAN", "program": "dft", "known_error": "Its classing of a given order agreed with a second analysis for all 137 antiferromagnets in our tests, so it is as sure as the calculated order and structure."}, "notes": ["The values leave out spin–orbit coupling.", "The remaining notes are on the crystal's structure and ground state.", "r²SCAN can give a metal moments that are too large, or that the real one lacks, and can choose the wrong order."], "structure": {"cell": {"a": 3.818, "c": 3.841}, "sites": [["Ta", "1a", 0, 0, 0], ["Mn", "1c", 0.5, 0.5, 0], ["Fe", "2e", 0, 0.5, 0.5], ["C", "1d", 0.5, 0.5, 0.5]], "relaxed_in": "r²SCAN", "starting_structure": "a calculated one from the Alexandria database"}, "values": {"is_altermagnet": false, "largest_spin_moment_within_a_sphere_μB": 1.74}, "ground_state": {"method": "r²SCAN", "program": "dft", "energy_above_hull_meV_per_atom": 326, "magnetic_order": "antiferromagnetic"}, "notes_on_the_results": {"notes": ["In the calculated order, spins are opposed in all of the Fe–Fe pairs at 2.70 Å and in half of the Fe–Mn pairs at 2.71 Å. The real crystal's pattern can be another.", "It isn't an altermagnet, since a translation takes one spin's atoms to the other's, which makes the two spins' bands the same at every k-point. None of the orders that were searched is one."]}}